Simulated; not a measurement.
{"formula": "GaSe", "space_group": "P-6m2", "property": "point defect", "of": {"defect": "Cl on Se's site", "site": ["Se", "2g", 0, 0, 0.3523]}, "method": {"name": "r²SCAN+rVV10 supercell at one k-point, searched from several starting structures in PBEsol, corrected for its size, and set against HSE06's band edges", "program": "VASP 6.6.1, with our DFT code for the band edges and the permittivity, and pydefect 0.10.1 for the correction", "known_error": "Twenty donors' levels were 0.15 eV from measured ones on average, but the seven deeper than 0.1 eV were 0.4 off and the worst 1.4; formation energies were 0.5 eV off for Schottky and Frenkel pairs, nearly all in halides, and a like calculation of neutral oxygen vacancies was 0.8 eV off."}, "notes": ["Charges from +1 to −1 were calculated, in a supercell of 56 atoms whose images lie 9.9 Å apart. There, at one mean-value k-point, away from Γ, VASP relaxed ten defect structures with PBEsol, and then, with r²SCAN+rVV10, the best at each charge that the defect held. A relaxation stops, often at its first step in the second functional, once it is predicted to gain under 4 meV more in the first or 8 meV in the second, and that gain is counted. One that runs out of steps may have up to 50 meV left. The size correction (after Kumagai and Oba) uses a static permittivity taken as 6.1 to 10.4 by axis. In our DFT code's perturbation theory with r²SCAN a polar vibration is too near zero in frequency to fix the permittivity, and that vibration is taken as real and very soft. Of two sites it is on the one that is lowest at a charge of +1, by 0.01 eV in PBEsol. Its other charges were started only there, and on another site its levels may differ.", "Cl₂ is taken as no richer than at 1000 K and 1 bar, and all else is at 0 K.", "The remaining notes are on the crystal's structure and ground state.", "The gap in r²SCAN+rVV10 is typically 20 to 30% too narrow, by our tests."], "caution": "Some of these results are doubtful; see the notes after them.", "structure": {"cell": {"a": 3.755, "c": 16.06}, "sites": [["Ga", "2g", 0, 0, 0.0757], ["Ga", "2h", "1/3", "2/3", 0.4243], ["Se", "2g", 0, 0, 0.3523], ["Se", "2i", "2/3", "1/3", 0.1478]], "relaxed_in": "r²SCAN+rVV10", "starting_structure": "a measured one from the Crystallography Open Database"}, "values": {"host_band_gap_eV": 1.84, "stable_charges": [1, 0, -1], "transition_levels": [{"charges": "+1/0", "above_valence_band_eV": 1.12, "below_conduction_band_eV": 0.72}, {"charges": "0/-1", "above_valence_band_eV": 1.18, "below_conduction_band_eV": 0.67}], "formation_energy_with_fermi_level_at_valence_band_top_eV": {"+1": 0.29, "0": 1.41, "-1": 2.58}, "formation_energy_with_fermi_level_in_mid_gap_eV": 1.21, "growth_for_these_energies": {"favours_the_defect": "most", "chemical_potentials_from_elements_at_0_K_eV": {"Cl": -1.89, "Se": -1.35}, "in_equilibrium_with": ["elemental Ga", "solid GaCl₂ (structure by analogy)"]}, "unpaired_electrons": {"+1": 0, "0": 1, "-1": 0}, "capture_of_a_carrier": {"charge_before": 0, "captures": "hole", "zero_phonon_line_eV": 1.12, "relaxation_energy_eV": 0.66, "mean_phonon_energy_meV": 15, "huang_rhys_factor": 44.8, "classical_barrier_to_nonradiative_capture_eV": 0.08, "emission_peak_if_radiative_eV": 0.46, "emission_width_at_300_K_eV": 0.44}}, "ground_state": {"method": "r²SCAN+rVV10", "program": "our DFT code", "energy_above_hull_meV_per_atom": 0, "magnetic_order": "none"}, "notes_on_the_results": {"notes": ["Aligned by the mean electrostatic potential, HSE06's valence-band top lies 0.18 eV below r²SCAN+rVV10's, and its conduction-band bottom 0.26 eV above r²SCAN+rVV10's, whose gap is 1.40 eV with the supercell's settings. Unless it is said below, a deep level stays put while those edges move, so its depth changes by that edge's shift.", "At a charge of +1, it has 3 Ga at 2.52 Å, where Se had 3 Ga at 2.46 Å, and lies 0.3 Å off the site. At a charge of 0, with one unpaired electron and 32% of the atoms' spin on one Ga, it has 2 Ga at 2.40 Å, where Se had 3 Ga at 2.46 Å (of which 1 Ga is now 3.39 Å away), and one Ga atom has moved 0.9 Å away from the defect's site. At a charge of −1, it has 1 Ga at 2.27 Å, where Se had 3 Ga at 2.46 Å (of which 2 Ga are now 2.97 to 3.07 Å away), and lies 0.9 Å off the site.", "At a charge of 0 the defect can capture a hole from the valence-band top, which frees 1.12 eV. The atoms then move, by 6.8 amu^½ Å in mass-weighted distance, and give 0.66 eV to phonons, so the emission peaks at 0.46 eV. Of that relaxation, 0.05 eV is the correction for the cell's size, mostly for the ions' polarisation beyond it. The motion and its forces are only those within the cell. By the forces that set off that motion, the phonons' mean energy is 15 meV, and so the Huang–Rhys factor is 45. That makes the band 0.23 eV wide at half its height in the cold, and 0.44 eV at 300 K. The two states' parabolas cross 0.08 eV up, which is the classical barrier to capture without light. Any error in HSE06's gap passes into these energies. Stiff modes rule the phonons' mean energy, so the Huang–Rhys factor is a lower bound. In our tests in GaN, this method's emission peaks were 0.15 to 0.9 eV too low.", "The charge 0 is stable by only 0.03 eV, which is within this method's error, so it may not be stable at all. Only the nearest neighbours are listed, so longer bonds may be left out."]}, "run_times": {"this_property": ["Our DFT code, r²SCAN single point, 2 runs (8 atoms): 8 s (72 k-points) and 13 s (300 k-points) on 4 vCPUs (AMD EPYC).", "Our DFT code, r²SCAN single point with band energies, 3 runs (8 atoms): from 9 s (128 k-points, bands at 4 k-points) to 17 s (72 k-points, bands at 56 k-points) on 4 vCPUs (AMD EPYC), summing to 36 s.", "Our DFT code, HSE06 single point with band energies (8 atoms, 98 k-points, bands at 3 k-points): 63 s on 16 vCPUs (AMD EPYC).", "Our DFT code, r²SCAN DFPT Γ-point phonons, permittivity and Born charges with their ground state (8 atoms, 128 k-points, 432-point k-mesh for the density and further k-points of its own for the field's response): 59 s on 16 vCPUs (AMD EPYC).", "pydefect, finite-size charge corrections, 11 runs: 2 to 3 s each on 4 vCPUs (Intel Xeon), summing to 23 s.", "Its runs, timed or not, include those on the perfect crystal, and any on an element, but not those behind its hull of competing phases."]}}